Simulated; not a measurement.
{"formula": "BaAg3In2", "space_group": "Cmcm", "property": "electric field gradients and quadrupole couplings", "method": {"name": "r²SCAN", "program": "dft", "known_error": "In our tests on 74 crystals, 83 quadrupole couplings of various elements lay typically 10% from the measured ones, and within 25% four times in five, though small ones can be far off."}, "notes": ["The gradients are for atoms at rest. Vzz is the tensor's principal value of largest size. A coupling is the size of eQVzz/h, for the isotope's tabulated quadrupole moment Q (Stone, IAEA, INDC(NDS)-0833, 2021). A site's number counts its element's sites in the structure's order.", "Spin–orbit coupling is left out, which can move the gradients at and beside In. In our tests it moved some heavy elements' by next to nothing, and Bi's in Bi₂Se₃ by over half."], "caution": "Some of these results are doubtful; see the notes after them.", "values": {"sites": {"Ba": {"Vzz_1e21_V_per_m2": 3.44, "asymmetry": 0.9, "isotope": "137Ba", "quadrupole_coupling_size_MHz": 19.6, "highest_NQR_line_MHz": 11.1}, "Ag1": {"Vzz_1e21_V_per_m2": 5.47, "asymmetry": 0.79}, "Ag2": {"Vzz_1e21_V_per_m2": 7.8, "asymmetry": 0.93}, "In": {"Vzz_1e21_V_per_m2": 5.02, "asymmetry": 0.76, "Vzz_axis": "towards a neighbouring In", "isotope": "115In", "quadrupole_coupling_size_MHz": 93.7, "highest_NQR_line_MHz": 14.9}}}, "structure": {"cell": {"a": 11.08, "b": 9.271, "c": 5.975}, "sites": [["Ba", "4c", 0, 0.1889, 0.25], ["Ag", "4c", 0, 0.5672, 0.25], ["Ag", "8g", 0.1867, 0.7725, 0.25], ["In", "8e", 0.285, 0, 0]], "relaxed_in": "r²SCAN", "starting_structure": "a calculated one from the Alexandria database"}, "ground_state": {"method": "r²SCAN", "program": "dft", "energy_above_hull_meV_per_atom": 49, "magnetic_order": "none"}, "notes_on_the_results": {"notes": ["By Löwdin's projections, In's p orbital along the axis of Vzz holds 0.74 electrons, and the two across it 0.92 each on average. These counts move charge from anions to cations, so they compare only between sites with like neighbours, and to about 0.03 electron. In our tests an imbalance of under 0.2 electron followed the gradient poorly.", "At Ba, Ag1 and Ag2, a coarser mesh of k-points may change the gradient by up to a quarter, or by 0.04 × 10²¹ V/m² where it is small.", "Where the asymmetry is near 1, Vzz's sign and axis say little."]}, "run_times": {"this_property": ["r²SCAN single point with electric field gradients, 2 runs (12 atoms): 12 s (288 k-points) and 22 s (648 k-points) on 16 vCPUs (AMD EPYC).", "r²SCAN single point (12 atoms, 288 k-points): 19 s on 16 vCPUs (AMD EPYC).", "Together these used 14 vCPU-minutes."]}}